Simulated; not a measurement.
{"material": "amorphous SiO₂/largely crystalline HfO₂ with an oxide layer of 75% Sn and 25% C", "family": "dipole layers between amorphous silica and largely crystalline hafnia", "design": {"dopant": "C", "codopant": "Sn", "share": 75}, "added_cations_1e14_per_cm2": {"C": 1.81, "Sn": 5.44}, "method": "Learned potentials made this structure. NEP89 quenched the two films, and PET-MAD relaxed them, and then, with every mass set to 25 u, melted the middle of the stack at 5000 K, held it at 3200 K for 4.5 ps, cooled it to 1400 K in 9 ps and then to 100 K, and relaxed it. r²SCAN at 500 eV (PAW, Γ point, dipole correction) then relaxed it for up to 12 steps, towards 0.12 eV/Å. Atoms tagged 0 stayed where the potentials put them, and those tagged 2 moved as one body. The undoped stacks' and crystalline oxides' values were calculated beforehand in the DFT code, with the same PAW files. A threshold shift is the vacuum step of a blank, which is the same stack with a layer of HfO₂, less this stack's. In trials with C alone, no chain of bonds joined the silica to the hafnia in 12 of 16 cells. The shift of such a cell is that of two separate faces with the oxide between them, and not of a bonded gate stack. About half of the carbon was free CO₂.", "check_against_measurements": "This method missed its check: for six elements, differences between mean shifts were 0.32 V off, where 0.25 was allowed and predicting no change gives 0.44. That supports a large change's direction, and not its size. The other quantities are unchecked. No measured shift was compared for C. No measured shift was compared for Sn.", "limits": "There is no silicon channel, gate metal or fixed charge, and the layer was put at the interface by hand. The potentials have no explicit long-range electrostatics. PET-MAD's energies favour large dipoles more than r²SCAN's do, so it probably exaggerates differences between layers. The slab's free faces can set its gap. The melt's height is fixed by an assumed volume for each oxide, which the added thickness mostly repeats.", "note": "This is one small glass. Its step scatters from glass to glass by 0.6 to 1.2 V, depending on the layer, so only the mean of many is a prediction. A state's shares are as the DFT code divides it among the atoms, and another division would give other shares.", "zero_of_the_shifts": "The blank only adds HfO₂ to HfO₂, which should shift nothing, yet its vacuum step lies 0.26 ± 0.05 V from that of the stack with no layer, for an unknown cause. So the zero of these shifts is unsure by about that much, and those from the blank were mostly more negative than the measured ones. This layer's mean shift is negative from the blank and positive from the stack with no layer, so the calculation doesn't show which way it moves a threshold.", "threshold_shift_of_all_cells_V": {"mean": -0.036, "standard_error": 0.083, "cells": 109, "mean_from_the_stack_with_no_layer": 0.243}, "r2SCAN": {"vacuum_step_hafnia_less_silica_eV": -1.565, "slab_gap_eV": 2.62, "highest_filled_state_shares": {"O": 0.54, "Si": 0.01, "Hf": 0.02, "Sn": 0.43, "C": 0.0}, "lowest_empty_state_shares": {"O": 0.53, "Si": 0.0, "Hf": 0.12, "Sn": 0.34, "C": 0.0}, "threshold_shift_V": 0.769, "largest_force_left_eV_per_angstrom": 0.27, "dopants": {"C": {"effective_coordination_number": 2.0, "oxygen_bond_angstrom": 1.162, "share_of_its_oxygens_on_Si": 0.0, "share_of_its_oxygens_on_Hf": 0.25}, "Sn": {"effective_coordination_number": 4.43, "oxygen_bond_angstrom": 2.082, "share_of_its_oxygens_on_Si": 0.14, "share_of_its_oxygens_on_Hf": 0.81}}, "Si_O_Si_bridges": 45, "oxygens_on_one_Si": 6, "O_O_bonds": 2}, "structure_from_the_learned_potentials": {"cell_angstrom": [10.5, 10.5, 29.0], "elements": "O Si O O Si O O O Si O O O Si Si O O Si O O Si Si Si O O O O O O O Si Si O O Si O Si Si O Si O O O O O O O Si O O Si O Si O Si O Si O O O Si O O O Si O O Si Si O O O O O O Hf O O Hf O Hf O Hf O O Hf O O O O O O Hf O O Hf Hf O O Hf O Hf O O O O O O Hf Hf Hf O Hf O Hf Hf O Hf O O O O Hf O O O Hf Hf O O Hf O O O Hf O O Hf O O O Hf O O O O O Sn C Sn O Sn O O O O Sn O O O O O Sn O Sn C O O O", "tags": "111010011110011110000000011011011100110100001000111110100110100100001011222122221211212122112121111122112111112221121122112212211222121112221221111111111111111111111111", "positions_angstrom": [[1.509, 8.085, 14.714], [0.172, 7.587, 13.95], [5.986, 6.19, 8.86], [5.727, 4.44, 7.097], [4.041, 8.308, 11.231], [9.86, 3.636, 5.697], [4.069, 10.345, 7.436], [9.451, 9.509, 10.25], [9.45, 9.674, 11.9], [7.0, 3.957, 9.542], [5.471, 8.017, 12.021], [3.89, 1.062, 5.093], [5.192, 7.603, 5.881], [6.001, 1.049, 10.56], [0.646, 5.727, 8.809], [3.417, 5.71, 9.404], [2.377, 5.999, 10.65], [2.062, 2.992, 5.446], [9.553, 6.292, 5.855], [6.739, 4.906, 8.254], [4.602, 10.347, 5.89], [10.162, 10.208, 6.323], [0.714, 2.523, 7.633], [4.682, 3.587, 5.009], [3.867, 2.398, 7.352], [7.93, 9.276, 12.402], [9.835, 0.757, 12.224], [0.279, 1.008, 5.526], [8.817, 2.19, 8.715], [8.521, 8.659, 9.176], [3.622, 2.554, 5.732], [0.366, 6.004, 13.428], [4.8, 1.456, 11.558], [6.804, 8.709, 11.379], [6.201, 0.14, 6.058], [4.479, 6.776, 8.725], [1.134, 4.596, 13.084], [0.495, 1.682, 10.13], [4.22, 1.172, 8.378], [3.159, 1.035, 9.607], [7.399, 4.626, 5.121], [4.439, 8.884, 5.183], [8.222, 4.952, 7.568], [5.248, 6.187, 5.087], [5.668, 1.434, 9.015], [1.017, 6.368, 7.563], [5.783, 4.693, 5.504], [9.318, 7.638, 8.191], [1.994, 4.805, 11.687], [10.359, 2.2, 11.574], [3.385, 9.734, 11.542], [3.299, 0.838, 11.236], [10.427, 8.615, 12.659], [8.778, 4.847, 6.022], [6.183, 9.972, 10.596], [7.301, 9.563, 6.561], [8.658, 9.953, 5.782], [9.266, 3.315, 11.007], [2.005, 4.1, 14.428], [10.303, 7.266, 6.947], [7.343, 1.796, 10.95], [10.142, 0.188, 7.877], [4.367, 7.405, 7.252], [8.101, 2.868, 9.997], [7.586, 9.566, 8.163], [0.325, 8.695, 6.293], [10.347, 1.604, 8.644], [0.586, 2.57, 6.018], [5.261, 5.315, 18.39], [6.732, 8.081, 6.158], [7.559, 7.845, 10.22], [4.342, 8.102, 9.653], [8.741, 9.416, 21.976], [5.242, 6.693, 22.176], [1.742, 8.168, 23.562], [8.72, 7.764, 18.067], [3.483, 1.772, 23.985], [10.488, 0.331, 22.455], [5.235, 4.164, 21.979], [10.488, 5.58, 22.462], [8.456, 10.403, 18.16], [5.244, 8.167, 23.566], [5.38, 7.829, 18.307], [3.471, 5.276, 20.346], [6.989, 0.329, 22.463], [3.579, 0.021, 20.33], [6.987, 1.769, 23.99], [6.931, 0.022, 20.318], [10.492, 9.463, 23.929], [1.739, 6.693, 22.174], [9.438, 7.78, 14.993], [8.642, 3.848, 19.89], [1.738, 1.444, 22.17], [7.106, 4.209, 15.048], [8.736, 2.916, 23.566], [1.731, 9.084, 19.84], [6.913, 2.782, 20.225], [8.561, 5.239, 18.451], [3.49, 1.395, 18.265], [6.928, 5.318, 20.374], [1.736, 2.915, 23.563], [6.995, 9.463, 23.939], [2.302, 4.788, 18.189], [5.106, 4.668, 12.083], [3.491, 7.023, 23.985], [5.288, 10.408, 18.183], [3.544, 2.708, 19.953], [5.194, 3.886, 19.858], [10.239, 1.368, 18.378], [3.543, 6.492, 18.538], [10.488, 1.768, 23.986], [3.489, 5.58, 22.46], [8.74, 6.694, 22.175], [8.698, 9.212, 16.17], [1.754, 3.747, 19.904], [8.738, 1.446, 22.173], [10.328, 6.404, 18.438], [1.581, 7.567, 18.186], [3.494, 9.466, 23.937], [10.493, 7.021, 23.99], [8.506, 2.439, 18.305], [8.771, 9.11, 19.81], [5.247, 9.414, 21.98], [5.239, 1.442, 22.176], [7.062, 8.0, 20.132], [8.742, 8.167, 23.563], [6.988, 5.579, 22.464], [0.119, 5.279, 20.149], [3.468, 7.943, 19.988], [3.488, 0.33, 22.46], [6.979, 4.212, 23.94], [1.745, 9.414, 21.976], [2.383, 10.06, 18.196], [5.236, 2.917, 23.565], [0.224, 9.931, 16.744], [10.495, 0.027, 20.061], [5.184, 9.184, 19.929], [8.73, 4.166, 21.982], [6.993, 7.019, 23.991], [1.736, 4.164, 21.98], [6.98, 6.52, 18.738], [10.481, 4.211, 23.936], [3.484, 4.214, 23.937], [8.875, 0.307, 15.087], [5.338, 2.446, 18.22], [0.089, 2.347, 16.515], [4.996, 9.01, 16.596], [7.052, 5.156, 15.694], [0.27, 0.915, 14.946], [0.984, 6.603, 9.903], [6.9, 1.295, 18.734], [7.239, 5.544, 12.321], [0.24, 5.377, 16.775], [3.532, 10.135, 15.858], [6.759, 8.973, 15.894], [1.478, 3.861, 16.475], [0.328, 3.188, 12.81], [6.968, 6.129, 16.331], [3.585, 7.522, 16.636], [2.29, 1.549, 12.241], [10.343, 2.765, 19.985], [3.335, 2.132, 14.201], [2.952, 7.166, 11.613], [1.976, 8.869, 16.478], [6.174, 5.11, 12.189], [1.627, 2.112, 18.594], [3.011, 2.506, 16.473], [10.433, 7.99, 20.016]]}, "structure_after_r2SCAN": {"cell_angstrom": [10.5, 10.5, 29.0], "elements": "O Si O O Si O O O Si O O O Si Si O O Si O O Si Si Si O O O O O O O Si Si O O Si O Si Si O Si O O O O O O O Si O O Si O Si O Si O Si O O O Si O O O Si O O Si Si O O O O O O Hf O O Hf O Hf O Hf O O Hf O O O O O O Hf O O Hf Hf O O Hf O Hf O O O O O O Hf Hf Hf O Hf O Hf Hf O Hf O O O O Hf O O O Hf Hf O O Hf O O O Hf O O Hf O O O Hf O O O O O Sn C Sn O Sn O O O O Sn O O O O O Sn O Sn C O O O", "tags": "111010011110011110000000011011011100110100001000111110100110100100001011222122221211212122112121111122112111112221121122112212211222121112221221111111111111111111111111", "positions_angstrom": [[1.628, 7.868, 14.285], [0.238, 7.434, 13.591], [5.993, 6.193, 8.861], [5.727, 4.44, 7.097], [4.056, 8.233, 11.242], [9.86, 3.636, 5.697], [4.069, 10.345, 7.436], [9.398, 9.566, 10.169], [9.434, 9.656, 11.801], [6.978, 3.944, 9.541], [5.499, 7.964, 12.018], [3.89, 1.062, 5.093], [5.192, 7.603, 5.881], [6.093, 0.957, 10.46], [0.622, 5.75, 8.808], [3.413, 5.687, 9.3], [2.392, 5.955, 10.547], [2.062, 2.992, 5.446], [9.553, 6.292, 5.855], [6.739, 4.906, 8.254], [4.602, 10.347, 5.89], [10.162, 10.208, 6.323], [0.714, 2.523, 7.633], [4.682, 3.587, 5.009], [3.867, 2.398, 7.352], [7.946, 9.243, 12.364], [9.832, 0.739, 12.155], [0.279, 1.008, 5.526], [8.842, 2.236, 8.682], [8.502, 8.639, 9.153], [3.622, 2.554, 5.732], [0.369, 5.896, 13.013], [4.953, 1.379, 11.502], [6.826, 8.643, 11.354], [6.201, 0.14, 6.058], [4.479, 6.776, 8.725], [1.256, 4.52, 12.859], [0.503, 1.694, 10.126], [4.22, 1.172, 8.378], [3.21, 1.039, 9.666], [7.399, 4.626, 5.121], [4.439, 8.884, 5.183], [8.222, 4.952, 7.568], [5.248, 6.187, 5.087], [5.706, 1.384, 8.946], [1.017, 6.368, 7.563], [5.783, 4.693, 5.504], [9.318, 7.638, 8.191], [2.048, 4.652, 11.428], [10.293, 2.202, 11.515], [3.445, 9.673, 11.55], [3.435, 0.788, 11.286], [10.468, 8.57, 12.406], [8.778, 4.847, 6.022], [6.231, 9.88, 10.517], [7.301, 9.563, 6.561], [8.658, 9.953, 5.782], [9.225, 3.34, 11.011], [2.199, 4.266, 14.146], [10.303, 7.266, 6.947], [7.438, 1.695, 10.847], [10.142, 0.188, 7.877], [4.367, 7.405, 7.252], [8.096, 2.873, 9.96], [7.586, 9.566, 8.163], [0.325, 8.695, 6.293], [10.347, 1.604, 8.644], [0.586, 2.57, 6.018], [5.384, 5.146, 17.826], [6.732, 8.081, 6.158], [7.602, 7.774, 10.215], [4.351, 8.082, 9.663], [8.858, 9.236, 21.413], [5.359, 6.513, 21.612], [1.86, 7.987, 22.998], [8.806, 7.594, 17.563], [3.601, 1.592, 23.422], [10.606, 0.151, 21.892], [5.352, 3.984, 21.416], [10.606, 5.4, 21.899], [8.535, 10.23, 17.673], [5.361, 7.986, 23.002], [5.489, 7.65, 17.753], [3.592, 5.124, 19.782], [7.107, 0.149, 21.899], [3.723, -0.116, 19.763], [7.105, 1.589, 23.427], [7.025, -0.144, 19.77], [10.609, 9.282, 23.365], [1.857, 6.513, 21.61], [9.56, 7.595, 14.682], [8.752, 3.66, 19.328], [1.855, 1.263, 21.606], [7.668, 3.796, 14.868], [8.853, 2.736, 23.003], [1.814, 8.868, 19.286], [7.027, 2.605, 19.681], [8.655, 5.059, 17.905], [3.629, 1.177, 17.924], [7.031, 5.142, 19.814], [1.853, 2.735, 22.999], [7.112, 9.283, 23.375], [2.523, 4.523, 17.624], [5.166, 4.761, 12.003], [3.608, 6.843, 23.422], [5.405, 10.23, 17.618], [3.662, 2.554, 19.506], [5.308, 3.734, 19.308], [10.358, 1.163, 17.815], [3.655, 6.319, 17.989], [10.605, 1.588, 23.423], [3.607, 5.4, 21.897], [8.858, 6.513, 21.611], [8.786, 9.068, 15.768], [1.853, 3.554, 19.356], [8.856, 1.266, 21.61], [10.415, 6.217, 17.888], [1.705, 7.348, 17.674], [3.611, 9.285, 23.373], [10.61, 6.84, 23.426], [8.611, 2.249, 17.747], [8.884, 8.924, 19.292], [5.364, 9.234, 21.417], [5.357, 1.262, 21.613], [7.156, 7.828, 19.593], [8.86, 7.987, 23.0], [7.106, 5.398, 21.9], [0.251, 5.093, 19.584], [3.588, 7.778, 19.451], [3.606, 0.149, 21.896], [7.096, 4.031, 23.376], [1.863, 9.234, 21.412], [2.627, 9.811, 17.639], [5.353, 2.737, 23.001], [0.311, 9.724, 16.493], [10.62, -0.167, 19.533], [5.31, 8.987, 19.372], [8.847, 3.986, 21.418], [7.11, 6.839, 23.427], [1.853, 3.984, 21.416], [7.086, 6.348, 18.184], [10.598, 4.031, 23.373], [3.602, 4.034, 23.374], [9.023, 0.167, 14.731], [5.43, 2.266, 17.723], [0.257, 2.191, 16.03], [5.108, 8.834, 16.051], [7.427, 4.828, 15.318], [0.44, 0.722, 14.489], [1.008, 6.637, 9.88], [7.011, 1.128, 18.192], [7.282, 5.6, 12.469], [0.371, 5.135, 16.336], [3.685, 9.942, 15.166], [6.87, 8.8, 15.373], [1.667, 3.661, 15.957], [0.452, 3.072, 12.714], [7.145, 5.878, 15.76], [3.682, 7.415, 16.106], [2.635, 1.431, 12.506], [10.446, 2.587, 19.421], [4.06, 1.472, 14.217], [2.982, 7.066, 11.579], [2.068, 8.738, 15.973], [6.224, 5.186, 12.224], [1.761, 1.848, 18.149], [3.112, 2.167, 15.996], [10.543, 7.799, 19.491]]}, "run_times": ["melt and quench of 2 cells with the learned potential PET-MAD, 64 runs (168 atoms): 2,251 to 5,944 s each on 4 vCPUs (AMD EPYC, Intel Xeon).", "r²SCAN relaxation, 119 runs (168 atoms): 182 to 920 s each on 16 vCPUs (AMD EPYC, Intel Xeon).", "HSE06 single point, 4 runs (168 atoms): 528 to 928 s each on 16 vCPUs (AMD EPYC, Intel Xeon)."]}